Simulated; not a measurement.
{"formula": "Sr4In2N", "space_group": "I4_1/amd", "property": "orbital make-up of the electronic states", "method": {"name": "r²SCAN, with Löwdin's projections of the states", "program": "our DFT code", "known_error": "In our tests on 61 crystals, our DFT code and VASP agreed within 0.05 eV on a centre and 1 point on a share nine times in ten, but another choice of orbitals often changes a share by 10 to 60% of itself, and typically moves a centre by 0.1 eV, or by 0.3 for an early metal's d and 0.7 for a metal's p."}, "notes": ["Our DFT code projects the states on free atoms' orbitals, made orthogonal by Löwdin's method, and our own script averages over energy, so counts and shares are approximate.", "A shell's centre is the mean energy of the middle 80% of its filled states, over all its element's atoms, and its marks are the means around their 10% and 90% points. Its count includes its share of the bonds, so a formally empty shell has one too.", "What a shell has below the lowest energy that is counted, as in the 2s bands of N, O and F, is left out, so its count can be short.", "Energies are from the Fermi level, and states are counted down to −12 eV, or −17 for In 5s. A shell may have gaps between its marks, so its centre is a mean and needn't be a level. Weight in a distant band can pull a mark far out, and the centre too.", "Densities of states are of both spins, and are converged to about 5%, except beside narrow peaks and in dips. Those at the Fermi level are averaged over about 0.1 eV, so beside a steep edge they take in its tail.", "The rest of the states lies in shells that aren't named, such as most elements' outer s, or in no orbital, as between the atoms. Most metals' empty p shells aren't projected on, so their neighbours' counts and shares take in part of that weight.", "The empty d shell of Sr is projected on for the shares, and not for the counts.", "The d shell of Sr is wide enough to take in part of the neighbours' states, so its weight at the Fermi level can be too high.", "These states are calculated without spin–orbit coupling, which would split In 5p."], "structure": {"origin_choice": 2, "cell": {"a": 5.237, "c": 30.694}, "sites": [["Sr", "8e", 0, 0.25, 0.1253], ["Sr", "8e", 0, 0.25, 0.793], ["In", "8e", 0, 0.25, 0.2835], ["N", "4a", 0, 0.75, 0.125]], "relaxed_in": "r²SCAN", "starting_structure": "a calculated one from the Materials Project"}, "values": {"filled_shells": {"In 5s": {"electrons_per_atom": 1.5, "centre_eV": -4.96, "lower_mark_eV": -6.2, "upper_mark_eV": -3.0}, "In 5p": {"electrons_per_atom": 2.9, "centre_eV": -0.98, "lower_mark_eV": -3.3, "upper_mark_eV": -0.2}, "N 2p": {"electrons_per_atom": 4.9, "centre_eV": -1.73, "lower_mark_eV": -2.5, "upper_mark_eV": -1.0}}, "states_at_the_fermi_level_per_eV_per_atom": 0.42, "mean_states_per_eV_per_atom_in_ranges_from_the_fermi_level": {"−1.5 to 0 eV": 0.75, "−0.3 to 0 eV": 0.48, "0 to 0.3 eV": 0.27, "0 to 1.5 eV": 0.34}, "shares_at_the_fermi_level_percent": {"In 5p": 49, "Sr 4d": 45, "N 2p": 2, "In 5s": 1, "the rest": 4}, "states_at_the_fermi_level_per_eV_per_atom_of_its_element": {"Sr 4d": 0.33, "In 5s": 0.01, "In 5p": 0.71, "N 2p": 0.047}}, "ground_state": {"method": "r²SCAN", "program": "our DFT code", "energy_above_hull_meV_per_atom": 0, "magnetic_order": "none"}, "notes_on_the_results": {"notes": ["Within 1.5 eV of the Fermi level the density of states, per eV and atom and averaged over about 0.1 eV, is highest (1.04) at −1.15 eV. It stays above half of that from −1.53 to −0.18 eV. Within 1.5 eV of the Fermi level it is lowest (0.11) at +0.70 eV."]}, "run_times": {"this_property": ["Our DFT code, r²SCAN single point with density of states, 2 runs (14 atoms, 7×7×7 k-mesh, 13×13×13 k-mesh for the density of states, spin-polarised): 2.1 to 2.4 min each on 16 vCPUs (AMD EPYC).", "Of these, the runs added for the analysis of the shells (methods run: r²SCAN) used 38 vCPU-minutes.", "Of these, the runs added for the analysis of the Fermi level (methods run: r²SCAN) used 34 vCPU-minutes.", "A calculation may also rest on runs that weren't added for it."]}}